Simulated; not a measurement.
{"formula": "Fr2YAgF6", "space_group": "Fm-3m", "property": "refractive index and optical absorption", "method": {"name": "r²SCAN by independent particles, moved to HSE06's gap, without excitons, local fields, phonons or spin–orbit coupling", "program": "dft", "known_error": "In our tests on 54 crystals with direct gaps over 1.2 eV, it missed the refractive index measured below the gap by 3% on average, while Abbe numbers were about a quarter too high, and absorption near the edge was often only half the measured."}, "notes": ["The onsets rest on HSE06's gap, which is too narrow in such halides, and leave out excitons, which lower a real edge and so take back part of that error. In our tests on five, that gap lay from 1.5 eV under the measured edge of absorption to 0.3 above it.", "The remaining notes are on the crystal's structure and ground state.", "Nearly all the compounds of Fr from which the hull is built are copies of like elements' compounds, so a missing competing phase is likelier than usual.", "r²SCAN puts Cu's and Ag's filled d levels too high, so such a compound's gap is typically 1 to 2 eV too narrow, and can close."], "caution": "Some of these results are doubtful; see the notes after them.", "structure": {"cell": {"a": 9.294}, "sites": [["Fr", "8c", 0.25, 0.25, 0.25], ["Ag", "4a", 0, 0, 0], ["Y", "4b", 0.5, 0.5, 0.5], ["F", "24e", 0.2662, 0, 0]], "relaxed_in": "r²SCAN", "starting_structure": "a guess, made by putting other elements into another crystal's structure, with its cell estimated from like compounds, by learned potentials and a fit to DFT's volumes"}, "values": {"refractive_index_at_long_wavelengths": 1.58, "electronic_permittivity": 2.49, "refractive_index_at_589_nm": 1.59, "abbe_number": 77, "onset_of_direct_absorption_at_1_per_μm_eV": 6.32, "onset_above_band_gap_eV": 1.15, "onset_of_direct_absorption_at_10_per_μm_eV": 7.92, "direct_absorption_at_589_nm_per_μm": 0, "efficiency_of_an_ideal_solar_cell_0.5_μm_thick_by_direct_absorption_percent": 0.0}, "ground_state": {"method": "r²SCAN", "program": "dft", "energy_above_hull_meV_per_atom": 0, "magnetic_order": "none"}, "notes_on_the_results": {"notes": ["Every transition is moved up by 1.43 eV, which makes the least direct gap 5.42 eV, as in HSE06. The band gap in HSE06 is 5.16 eV, and without phonons nothing is absorbed between the two.", "The transition across r²SCAN's least direct gap, at Γ, is forbidden or nearly so: its Kane energy 2|p|²/m is under 0.01 eV. The first transition at that point whose mean Kane energy is 1 eV or more lies 2.42 eV higher.", "Direct absorption that is under 1 per μm, but can still matter in a thick piece, begins at the least direct gap of 5.42 eV.", "Up to 12 eV, the mean ε₂, smoothed by 0.1 eV, has peaks of 0.12 at 6.4 eV, 1.5 at 8.9 eV and 4.4 at 11.1 eV.", "Spin–orbit coupling, which is left out, narrows the least direct gap by 0.09 eV, and may move the onsets by as much."]}, "run_times": {"this_property": ["HSE06 single point with band energies (10 atoms, 3×3×3 k-mesh, bands at 3 k-points): 11 s on 16 vCPUs (Intel Xeon).", "r²SCAN single point with independent-particle optics, 2 runs (10 atoms, 5×5×5 k-mesh): 15 s (1 k-point for the optics, 26 empty bands) and 75 s (45 empty bands, k·p interpolation between the k-points) on 4 vCPUs (Intel Xeon).", "Together these used 8.9 vCPU-minutes."]}}